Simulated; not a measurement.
{"formula": "C18H10O4", "space_group": "P-1", "property": "electric field gradients and quadrupole couplings", "method": {"name": "r²SCAN+rVV10", "program": "dft", "known_error": "In our tests on 74 crystals, 83 quadrupole couplings of various elements lay typically 10% from the measured ones, and within 25% four times in five, though small ones can be far off."}, "notes": ["The gradients are for atoms at rest. Vzz is the tensor's principal value of largest size. A coupling is the size of eQVzz/h, for the isotope's tabulated quadrupole moment Q (Stone, IAEA, INDC(NDS)-0833, 2021). A site's number counts its element's sites in the structure's order.", "Our tests had no ²H. Where water or a CH₃, NH₃ or NH₄ group turns, a measured coupling is an average, and can be far smaller."], "caution": "The crystal's structure or ground state is in some doubt; see the notes after the results.", "values": {"sites": {"C1": {"Vzz_1e21_V_per_m2": 2.42, "asymmetry": 0.32}, "C2": {"Vzz_1e21_V_per_m2": -3.5, "asymmetry": 0.59}, "C3": {"Vzz_1e21_V_per_m2": 2.67, "asymmetry": 0.43}, "C4": {"Vzz_1e21_V_per_m2": 2.94, "asymmetry": 0.19}, "C5": {"Vzz_1e21_V_per_m2": -3.72, "asymmetry": 0.49}, "C6": {"Vzz_1e21_V_per_m2": 1.91, "asymmetry": 0.74}, "C7": {"Vzz_1e21_V_per_m2": 3.3, "asymmetry": 0.03}, "C8": {"Vzz_1e21_V_per_m2": 3.26, "asymmetry": 0.12}, "C9": {"Vzz_1e21_V_per_m2": 3.04, "asymmetry": 0.03}, "H1": {"Vzz_1e21_V_per_m2": 2.78, "asymmetry": 0.08, "isotope": "2H", "quadrupole_coupling_size_MHz": 0.192, "highest_NQR_line_MHz": 0.148}, "H2": {"Vzz_1e21_V_per_m2": 2.81, "asymmetry": 0.07, "isotope": "2H", "quadrupole_coupling_size_MHz": 0.194, "highest_NQR_line_MHz": 0.149}, "H3": {"Vzz_1e21_V_per_m2": 2.87, "asymmetry": 0.06, "isotope": "2H", "quadrupole_coupling_size_MHz": 0.198, "highest_NQR_line_MHz": 0.152}, "H4": {"Vzz_1e21_V_per_m2": 2.87, "asymmetry": 0.06, "isotope": "2H", "quadrupole_coupling_size_MHz": 0.199, "highest_NQR_line_MHz": 0.152}, "H5": {"Vzz_1e21_V_per_m2": 2.87, "asymmetry": 0.07, "isotope": "2H", "quadrupole_coupling_size_MHz": 0.198, "highest_NQR_line_MHz": 0.152}, "O1": {"Vzz_1e21_V_per_m2": 14.1, "asymmetry": 0.34, "Vzz_axis": "at 33° to its shortest bond (to C)", "isotope": "17O", "quadrupole_coupling_size_MHz": 8.74, "highest_NQR_line_MHz": 2.56}, "O2": {"Vzz_1e21_V_per_m2": -14.2, "asymmetry": 0.03, "Vzz_axis": "at 89° to its shortest bond (to C)", "isotope": "17O", "quadrupole_coupling_size_MHz": 8.8, "highest_NQR_line_MHz": 2.64}}}, "structure": {"cell": {"a": 6.803, "b": 6.994, "c": 7.582, "alpha": 110.78, "beta": 94.21, "gamma": 110.38}, "sites": [["C", "2i", 0.0418, 0.0368, 0.1002], ["C", "2i", 0.129, 0.2542, 0.2263], ["C", "2i", 0.2086, 0.3564, 0.4332], ["C", "2i", 0.2311, 0.2694, 0.5691], ["C", "2i", 0.2328, 0.627, 0.3192], ["C", "2i", 0.2668, 0.586, 0.492], ["C", "2i", 0.3048, 0.4177, 0.7625], ["C", "2i", 0.3423, 0.7348, 0.685], ["C", "2i", 0.3573, 0.6469, 0.8209], ["H", "2i", 0.0415, 0.9156, 0.1582], ["H", "2i", 0.1962, 0.0935, 0.5252], ["H", "2i", 0.3212, 0.3555, 0.8724], ["H", "2i", 0.3889, 0.9121, 0.7257], ["H", "2i", 0.4077, 0.7547, 0.9741], ["O", "2i", 0.146, 0.4203, 0.1626], ["O", "2i", 0.2683, 0.7967, 0.2959]], "relaxed_in": "r²SCAN+rVV10", "starting_structure": "a measured one from the Crystallography Open Database"}, "ground_state": {"method": "r²SCAN+rVV10", "program": "dft", "energy_above_hull_meV_per_atom": 237, "magnetic_order": "none"}, "notes_on_the_results": {"notes": ["By Löwdin's projections, O1's p orbital along the axis of Vzz holds 1.28 electrons, and the two across it 1.69 each on average; O2's p orbital along the axis of Vzz holds 1.80 electrons, and the two across it 1.47 each on average. These counts move charge from anions to cations, so they compare only between sites with like neighbours, and to about 0.03 electron. In our tests such counts followed large changes of a gradient, but not always those of about 10%.", "The remaining notes are on the crystal's structure and ground state.", "Its volume ends 5% smaller than in the measured structure from which it began. The calculation leaves out thermal and zero-point expansion.", "In our tests on crystals of molecules, so narrow a gap in r²SCAN+rVV10 was typically 25 to 40% narrower than HSE06's, which may itself be too narrow."]}, "run_times": {"this_property": ["r²SCAN+rVV10 single point with electric field gradients (32 atoms, 150 k-points): 15 s on 16 vCPUs (AMD EPYC).", "r²SCAN+rVV10 single point (32 atoms, 150 k-points): 19 s on 16 vCPUs (AMD EPYC).", "Together these used 9.1 vCPU-minutes."]}}